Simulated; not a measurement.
{"formula": "Ba2CaUO6", "space_group": "C2/m", "property": "point defect", "of": {"defect": "Ca on U's site"}, "method": {"name": "r²SCAN supercell at one k-point, searched from several starting structures in PBEsol, corrected for its size, and set against HSE06's band edges", "program": "VASP 6.6.1, with our DFT code for the band edges and the permittivity, and pydefect 0.10.1 for the correction", "known_error": "This sort of defect wasn't checked systematically, but donors' levels deeper than 0.1 eV were 0.4 eV from measured ones on average, and anion vacancies' 0.6 eV, and localised holes were up to 0.8 eV too deep; formation energies were 0.5 eV off for Schottky and Frenkel pairs, nearly all in halides, and a like calculation of neutral oxygen vacancies was 0.8 eV off."}, "notes": ["Charges from +4 to −4 were calculated, in a supercell of 60 atoms whose images lie 10.6 Å apart. There, at one mean-value k-point, away from Γ, VASP relaxed 41 defect structures with PBEsol, and then, with r²SCAN, the best at each charge that the defect held. A relaxation stops, often at its first step in the second functional, once it is predicted to gain under 4 meV more in the first or 8 meV in the second, and that gain is counted. One that runs out of steps may have up to 50 meV left. The size correction (after Kumagai and Oba) uses a static permittivity of 14.0 to 19.5 by axis.", "The remaining notes are on the crystal's structure and ground state.", "Where empty 5f levels set the gap, that in r²SCAN can be far narrower than a hybrid functional's, and we haven't tested it against measurement.", "With spin–orbit coupling a gap in r²SCAN is usually too narrow, so it needn't be nearer the real one than the gap without."], "caution": "Some of these results are doubtful; see the notes after them.", "values": {"host_band_gap_eV": 4.11, "stable_charges": null, "transition_levels": [{"charges": "+1/0", "above_valence_band_eV": null, "below_conduction_band_eV": null}, {"charges": "0/-1", "above_valence_band_eV": null, "below_conduction_band_eV": null}, {"charges": "-1/-2", "above_valence_band_eV": 1.83, "below_conduction_band_eV": 2.28}, {"charges": "-2/-3", "above_valence_band_eV": 2.02, "below_conduction_band_eV": 2.09}, {"charges": "-3/-4", "above_valence_band_eV": 2.18, "below_conduction_band_eV": 1.93, "kind": "hole localised at the defect"}], "growth_for_these_energies": {"favours_the_defect": "most", "chemical_potentials_from_elements_at_0_K_eV": {"Ca": -5.34, "U": -13.16}, "in_equilibrium_with": ["O₂ gas at 1000 K and 1 bar", "solid CaO from the Materials Project", "solid BaO from the Materials Project"]}, "opposite_growth": {"chemical_potentials_from_elements_at_0_K_eV": {"Ca": -3.38, "U": -4.97}, "in_equilibrium_with": ["solid Ba₃CaU₂O₉ from Alexandria"], "adds_to_formation_energy_eV": 6.24}, "unpaired_electrons": {"+1": 1, "0": 4, "-1": 1, "-2": 0, "-3": 1, "-4": 0}, "capture_of_a_carrier": {"charge_before": -3, "captures": "electron", "zero_phonon_line_eV": 1.93, "relaxation_energy_eV": 1.17, "mean_phonon_energy_meV": 42, "huang_rhys_factor": 27.6, "classical_barrier_to_nonradiative_capture_eV": 0.12, "emission_peak_if_radiative_eV": 0.76, "emission_width_at_300_K_eV": 0.64}}, "structure": {"cell": {"a": 10.617, "b": 6.117, "c": 6.193, "beta": 125.52}, "sites": [["Ba", "4i", 0.2502, 0, 0.7431], ["Ca", "2a", 0, 0, 0], ["U", "2d", 0, 0.5, 0.5], ["O", "4i", 0.2652, 0, 0.1902], ["O", "8j", 0.0413, 0.2621, 0.3063]], "relaxed_in": "r²SCAN", "starting_structure": "a calculated one from the Alexandria database"}, "ground_state": {"method": "r²SCAN", "program": "our DFT code", "energy_above_hull_meV_per_atom": 0, "magnetic_order": "none"}, "notes_on_the_results": {"notes": ["Aligned by the mean electrostatic potential, HSE06's valence-band top lies 0.77 eV below r²SCAN's, and its conduction-band bottom 0.90 eV above r²SCAN's, whose gap is 2.44 eV with the supercell's settings. These values leave out spin–orbit coupling, which narrows the ground state's gap by 0.29 eV. Unless it is said below, a deep level stays put while those edges move, so its depth changes by that edge's shift.", "At the level (−3/−4) the hole is localised on a pair of O that were 3.15 Å apart. Its energy is taken from the orbital that it empties, in the distorted cell with that orbital filled, since r²SCAN would spread it out, and moves with the valence-band top from r²SCAN to HSE06. At a charge of +1 the hole has a wide orbital made of the band's own states, so that hole's energy is counted from the valence-band top, and moves with it from r²SCAN to HSE06.", "At a charge of −4, it has 6 O at 2.27 Å, where U had 6 O at 2.09 Å. At a charge of −2, it has 6 O at 2.19 to 2.31 Å, where U had 6 O at 2.09 Å, and 2 O atoms have moved 0.8 to 1.0 Å off their sites, and two O have formed a bond of 1.52 Å. At a charge of −1, with one unpaired electron and 88% of the atoms' spin on two O, it has 6 O at 2.18 to 2.31 Å, where U had 6 O at 2.09 Å, and one O atom has moved 1.1 Å off its site, and two O have formed a bond of 1.51 Å. At a charge of +1, with one unpaired electron and 63% of the atoms' spin on four O, it has 6 O at 2.16 to 2.32 Å, where U had 6 O at 2.09 Å, and one O atom has moved 1.3 Å off its site, and two O have formed a bond of 1.44 Å. At a charge of −3 the defect has the localised hole. It is shared by two O, which close from 3.15 to 2.62 Å and hold 43% of its orbital each.", "At a charge of −3 the defect can capture an electron from the conduction-band bottom, which frees 1.93 eV. The atoms then move, by 5.2 amu^½ Å in mass-weighted distance, and give 1.17 eV to phonons, so the emission peaks at 0.76 eV. Of that relaxation, 0.37 eV is the correction for the cell's size, mostly for the ions' polarisation beyond it. The motion and its forces are only those within the cell. By the forces that set off that motion, the phonons' mean energy is 42 meV, and so the Huang–Rhys factor is 28. That makes the band 0.52 eV wide at half its height in the cold, and 0.64 eV at 300 K. The two states' parabolas cross 0.12 eV up, which is the classical barrier to capture without light. Any error in HSE06's gap passes into these energies. Stiff modes rule the phonons' mean energy, so the Huang–Rhys factor is a lower bound. The electron is taken from its band's edge, though by this method it first traps itself in this crystal, by 0.79 eV, which would lower the zero-phonon line by as much. In our tests in GaN, this method's emission peaks were 0.15 to 0.9 eV too low.", "Much of the conduction-band bottom lies on U, whose 5f levels r²SCAN misplaces, so the defect's levels are less sure than usual.", "The charge 0 may be stable, since it gives way only to a state with a further hole in a wide orbital, which so small a cell favours. So its energy and levels aren't settled. By this method a hole also traps itself in the perfect crystal, by 0.39 eV, so no more than the rest of its depth binds it to the defect.", "These numbers aren't settled, and are only for information. The charges that came out stable are +1, −1, −2, −3 and −4. With the Fermi level at the valence-band top, the formation energy came out at 5.58 eV at a charge of 0. Counted from the valence-band top, the runs put the level (+1/−1) at 0.75 eV.", "With the Fermi level at the valence-band top, the formation energy is 8.47 eV at a charge of +4 and 6.85 eV at +2. By these runs those charges are never stable, and in a larger cell the defect may not keep them.", "O₂ is taken as no richer than at 1000 K and 1 bar, and all else is at 0 K. With the Fermi level less than 1.07 eV below the conduction-band bottom its energy is below zero, so it would form until it had pushed the Fermi level back.", "The size correction reaches 2.9 eV, so the energy at a charge of −4 is less sure. The charges −2 and −3 are stable by 0.09 eV at most, which is within this method's error, so they may not all be stable. Its structure at a charge of 0 isn't described here, and may differ by bonds that are broken or made. This Ca has no valence electron left to give once the defect's charge is −4, so at −2 the further holes are on the host's atoms. Only the nearest neighbours are listed, so longer bonds may be left out. HSE06 often makes so wide a gap too narrow, by a few tenths of an eV or, in the widest, by over 2 eV, so levels may lie further from one edge or both than is given, and one just inside the true gap may be missed. The edges' error also passes into the formation energies of charged states, and of those with a shallow or localised carrier.", "Another form of this crystal is 1 meV per atom lower, so this one may be unstable to a distortion that this supercell can't hold."]}, "run_times": {"this_property": ["Our DFT code, r²SCAN single point (10 atoms, 60 k-points): 7 s on 4 vCPUs (Intel Xeon).", "Our DFT code, HSE06 single point with band energies (10 atoms, 60 k-points, bands at 7 k-points): 62 s on 16 vCPUs (Intel Xeon).", "Our DFT code, r²SCAN single point with band energies (10 atoms, 5×5×5 k-mesh, bands at 4 k-points): 13 s on 4 vCPUs (Intel Xeon).", "Our DFT code, r²SCAN DFPT Γ-point phonons, permittivity and Born charges with their ground state (10 atoms, 108 k-points, 288-point k-mesh for the field's response in a reduced basis, 768-point k-mesh for the sum of the electric susceptibility): 11 min on 16 vCPUs (Intel Xeon).", "pydefect, finite-size charge corrections, 49 runs: 2 to 5 s each on 4 vCPUs (AMD EPYC), summing to 2.3 min.", "Its runs, timed or not, include those on the perfect crystal, and any on an element, but not those behind its hull of competing phases."]}}